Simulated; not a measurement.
{"formula": "Li5NCl2", "space_group": "R-3m", "property": "band gap", "method": {"name": "HSE06, without phonons or spin–orbit coupling, but for the values that name the coupling", "program": "dft", "known_error": "In our tests on 150 semiconductors to which it gave 1 to 4 eV, HSE06 missed the measured gap by 0.3 eV on average, and was up to about 1 eV too narrow in ionic ones."}, "notes": ["Coordinates of k are in the reciprocal axes of the conventional cell."], "structure": {"cell": {"a": 3.623, "c": 28.568}, "sites": [["Li", "3a", 0, 0, 0], ["Li", "6c", 0, 0, 0.1741], ["Li", "6c", 0, 0, 0.4333], ["N", "3b", 0, 0, 0.5], ["Cl", "6c", 0, 0, 0.2817]], "relaxed_in": "r²SCAN", "starting_structure": "a calculated one from the Materials Project"}, "values": {"band_gap_eV": 3.13, "gap_type": "indirect", "valence_top_at": "zone-boundary point k = (0, 0, 1.5)", "conduction_bottom_at": "zone-boundary point k = (0.5, 0, 0.5)", "least_direct_gap_eV": 3.2, "least_direct_gap_at": "Γ", "band_gap_with_spin_orbit_eV": 3.12}, "ground_state": {"method": "r²SCAN", "program": "dft", "energy_above_hull_meV_per_atom": 0, "band_gap_eV": 2.56, "magnetic_order": "none"}, "notes_on_the_results": {"notes": ["The gap with spin–orbit coupling is HSE06's, less the 0.01 eV that the coupling takes from the gap in r²SCAN on this structure."]}, "run_times": {"this_property": ["HSE06 single point with band energies (8 atoms, 100 k-points, bands at 2 k-points): 6 s on 16 vCPUs (AMD EPYC).", "r²SCAN+SOC single point with band energies (8 atoms, 100 k-points, with a search for the band edges over many further k-points): 6 s on 16 vCPUs (AMD EPYC).", "Together these used 3.2 vCPU-minutes.", "Of these, the runs added for a study of the band edges with spin–orbit coupling (methods run: r²SCAN+SOC) used 96 vCPU-seconds.", "A calculation may also rest on runs that weren't added for it."]}}